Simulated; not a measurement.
{"formula": "SrAlNbO5", "space_group": "C2/c", "property": "spin–orbit splittings at the band edges", "method": {"name": "r²SCAN with spin–orbit coupling", "program": "dft", "known_error": "In our tests on 11 semiconductors with no atom heavier than tellurium, r²SCAN's split-off energies were typically 5% under the measured ones (in Carrier and Wei, arXiv:cond-mat/0403409), while its gaps are usually too narrow, and its spin splittings have had only one test against measurement (Sakano et al., arXiv:1205.3005)."}, "notes": ["The bands, and so the gap, were made self-consistent with spin–orbit coupling, with no atom moved.", "The crystal has an inversion, which with time reversal keeps every level twofold, so no band's spins are split.", "Coordinates of k are in the reciprocal axes of the conventional cell.", "The remaining notes are on the crystal's structure and ground state.", "In a wide-gap oxide of Ti, V, Nb, Ta, Mo or W, the gap in r²SCAN is typically 0 to 15% below the measured edge of absorption, by our tests."], "structure": {"cell": {"a": 6.871, "b": 9.131, "c": 7.438, "beta": 114.37}, "sites": [["Sr", "4e", 0, 0.3313, 0.25], ["Al", "4e", 0, 0.6863, 0.25], ["Nb", "4a", 0, 0, 0], ["O", "4e", 0, 0.0639, 0.25], ["O", "8f", 0.0941, 0.2031, 0.6068], ["O", "8f", 0.1978, 0.4355, 0.9063]], "relaxed_in": "r²SCAN", "starting_structure": "a calculated one from the Alexandria database"}, "values": {"r²SCAN_gap_without_the_coupling_eV": 3.7, "r²SCAN_gap_with_the_coupling_eV": 3.69, "valence_top_at": "near k = (0.39, 0, −0.14)", "conduction_bottom_at": "Γ", "valence_spin_splitting_meV": 0, "valence_spin_splitting_coefficient_α_eV_Å": 0, "conduction_spin_splitting_meV": 0, "conduction_spin_splitting_coefficient_α_eV_Å": 0}, "ground_state": {"method": "r²SCAN", "program": "dft", "energy_above_hull_meV_per_atom": 21, "magnetic_order": "none"}, "notes_on_the_results": {"notes": ["Without the coupling, neither edge is a threefold level that lies clear of the other bands, so no split-off energy is given."]}, "run_times": {"this_property": ["r²SCAN+SOC single point with band energies (16 atoms, 45 k-points, with a search for the band edges over many further k-points): 17 s on 16 vCPUs (AMD EPYC)."]}}